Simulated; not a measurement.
{"film": "Ir", "face": "Ir(111)", "precursor": "Ir(hfac)(CO)2", "co_reactants": ["HCOOH"], "abbreviations": {"Hhfac": "hexafluoroacetylacetone (enol), C5H2O2F6", "hfac": "hexafluoroacetylacetonate, C5HO2F6"}, "about": "A calculated cycle of thermal atomic layer deposition (ALD), in growth on one face of the film itself, so it says nothing of nucleation on another material. Its values are calculated, and use a measurement only where they say so. The precursor and the process may never have been tried, and volatility wasn't calculated. * marks an adsorbed species, (g) a gas and (s) a solid. Formulas show which atoms are joined, and no multiple bonds.", "caveat": "In rev-vdW-DF2's tests of this slab with Cl, CO and an adatom, a finer k-mesh than the energies' moved an energy of adsorption by up to 0.02 eV (1.0%), a wider cell (where the site was the same) by 0.05 eV (2.3%), and more held layers by 0.06 eV (2.9%), where the percentages are of those energies' mean size.", "series": ["Thermal ALD on Ir(111) with HCOOH, in which the metal's precursor changes", "Thermal ALD on Ir(111) from Ir(hfac)(CO)2, in which the co-reactant changes", "Thermal ALD from Ir(hfac)(CO)2 and HCOOH, in which the film or its face changes"], "conditions": "Ir(hfac)(CO)2 at 10 Pa for 2 s, then HCOOH at 100 Pa for 10 s, each followed by 5 s in vacuum.", "method": {"slab": "The slab was cut from the crystal at rev-vdW-DF2's lattice (a = 3.859 Å), and is 11.1 Å thick, with its lowest 67% of atoms held.", "dft": "Plane-wave PAW DFT in our DFT code. Each adsorbed fragment and each step was calculated alone on a slab about 11 to 14 Å wide. Learned potentials proposed poses and paths, and rev-vdW-DF2 gave the structures and the adsorbates' harmonic vibrations. r²SCAN+rVV10, optB88-vdW and RPBE are single points on those. optB88-vdW is close kin to rev-vdW-DF2, so their agreement shows little. RPBE has no dispersion, and can leave a molecule unbound on those structures, which acts as a false barrier to its landing, so its kinetics means little for bulky precursors.", "network": "The steps were listed by rule: the loss of each ligand, the scissions of small fragments, chosen transfers of H and of ligands, and the ways to volatile products. A step outside that list may be faster. A metal complex or silane that any of our cycles doses is taken only in the pose in which it lands, even where a step makes it on the face. Some have a form that is lower by 0.2 to about 2 eV, so such a step can be far too slow. A larger ligand breaks down only by the one or two routes that a rough search with the learned potential PET-MAD found easiest, and takes H in one order. That choice matters: for one Ru precursor, adding other cycles' carbon fragments cut the growth 7 to 600 times, and the precursor's own deposition thousands of times.", "rates": "Harmonic transition-state theory, on the adsorbates' own modes less a saddle's lowest, with those under 50 cm⁻¹ raised to that, and ideal gases with their full entropy. There's no tunnelling, and equivalent paths count once. Diffusion and a molecule's landing in its adsorbed state are assumed to have no barrier. An atom joins or leaves a solid, with no barrier, as a bare adatom. On a flat face a lone one usually lies well above the solid, so the last ligand may leave more easily at a real step or island. A metal atom can also do so with one of the face's O, as at a kink, and in a further run with one halogen. Either can give etching, which may or may not be real. Where DFT's layers of a compound film's own elements, or of Al or Zn, gather into islands, atoms also pass straight between those and the solids, which can speed etching as well as growth, though a step's values are a lone adatom's. Other atoms first have to leave theirs.", "simulation": "Our own mean-field rate equations, with 15 sites a nm² and nothing fitted to measurements, ran from the clean face for up to 100 cycles. Residues can go on building up for thousands, so even a growth that isn't marked as still changing may later fall, or stop. By-products never return, one with a metal, Si or B but no C or H leaves no faster than its vapour pressure in that functional allows (where it isn't also a reactant, and the calculated solids and 100 Pa of O2 can make it up; RPBE's is often many powers of ten above the others', and can give false etching), and the face keeps its structure. In a cycle, residues stay on top and block the face, and a solid that their chemical potentials favour is only noted. The precursor was also run by itself, on the steps that all its cycles on this face share, and once more with its metal's carbides, nitrides, oxides and phosphides free to grow and one atomic layer of the film within reach. Any carbon of its own can also become graphite, with no barrier, in a third such run, and in no other. In those three its own O, and its N except on a nitride, are crowded as its other fragments are. No other solid has a surface of its own, so the model can miss the growth of an oxide that ends a real window. The cycles ended sooner only where they repeated exactly, or were very slow to integrate. Any others are marked as still changing if their deposit varied by over 5% plus 0.005 atoms a nm² in the last 30, unless they swing. A swing's mean can depend on the time steps. Bare foreign adatoms that are under 1e-20 a site name no solid, unless the face also holds islands of them, or bare carbon chains.", "crowding": "A fragment's binding weakens as in DFT's layers of it, or of one with the same two or more atoms other than H, and steeply beyond the densest, which a small cell can make too sharp for a large ligand. Any other, and NH3, is raised by the layer's spreading pressure times its van der Waals footprint, and if it's volatile by at most its binding. Any attraction in DFT's layers is left out, unless single atoms gather into islands. A gas with a calculated vapour pressure counts as volatile above 1e-4 Pa, a sharp switch that can itself start or stop the growth. Only this cycle's own layers lend their curves, so another cycle on this face may crowd the same fragment differently. A molecule that may lie on top of the layer takes almost no room, so one that evaporates slowly can pile up past a layer. A metal complex's saddle is raised as its reactants are, and any other by the mean of its two sides. There are no hydrogen bonds between unlike species, so NH3 and H2O are hindered too much. In 5678 of our rev-vdW-DF2 calculations of a fragment or a saddle in a layer of another, made after this rule was chosen, the mean rise was 0.52 eV, and 0.80 eV by this rule, whose mean error was 0.50 eV (77% of the rises' mean size). 40% of those layers were of O, CO, Cl or F, and 75% on pure metals. A full layer can jam, since a step's products need their whole size in it, which can give a false lack of growth. Growth can be very sensitive to those sizes: making one residue 7% smaller cut one cycle's a hundredfold, and giving fragments that differ only in H their own sizes, in place of one, moved some onsets by over 200 K, in several functionals alike. The model also assumes that H crowds only H, that bare metal atoms crowd only each other, that a co-reactant's own O, N, halogen, Si, B, Al or Zn species crowd only each other (but for O beside a halide or oxide precursor), and that all the rest crowd each other. In DFT's layers those groups do crowd each other. The assumption stands in for a real layer's defects and for reactions on top of it, so the groups' amounts can add up to more than a real face holds. One further run has a single group. Where a layer was calculated in two cells, and its lone fragment binds more strongly in the wider one than in the narrower, that gain is left out, as is any smaller repulsion."}, "checks_against_measurements": ["This model missed our pass mark against published processes (70% of each outcome right, and temperatures within 50 K, better than guessing their median and 75% in order). So did an earlier version, whose cases guided its changes. It ran at its own doses, on flat faces, and is fitted to no case, but wasn't built blind to any. Growth counted, self-limited or not, at any temperature that the paper tried, unless one foreign solid stayed favoured. The figures are rev-vdW-DF2's. Its new cases are too few for a pass. Of 6 processes that grew the metal, it grew it in 3, but all of those are just old cases with one more dose. In 6 that grew an oxide or a nitride, it grew no metal, but nothing else either. For 7 precursors, its temperatures of decomposition were a mean 219 K from the published ones (42% of the absolute temperature; +162 K with its sign), or 120 K (23%; +40 K) if their carbon can become graphite, against 85 K for guessing their median. Many of the published ones are only upper bounds, and one is disputed. On the old cases, which are no test of the changes, it grew the metal in 19 of the 24 that did (RPBE in 4, and rev-vdW-DF2 in 2 if every adsorbate crowds every other), and wrongly in 3 of the 11 that didn't. It was off by 78 K (16%; +58 K) in 18 lowest reported temperatures of growth, against 47 K for guessing, and by 267 K (50%; +255 K) in 8 of decomposition, or 126 K (24%; +37 K) with graphite, against 86 K. Temperatures outside 50 to 650 °C count as those ends, and without graphite 9 of the 15 precursors didn't decompose below 650 °C. Most of the processes that grew the metal burn the ligands of Ru, Rh or Ir, and none confirms the model's growth from a chloride, or of a silicide or an aluminide.", "Against the tabulated enthalpies of 26 whole reactions of 12 precursors (halides, carbonyls and RuO₄), for each molecule of precursor, the mean absolute error was 1.57 eV (47% of the mean size) in rev-vdW-DF2, 1.59 (47%) in r²SCAN+rVV10, 1.94 (57%) in optB88-vdW and 1.76 (52%) in RPBE. Every one was too far uphill in every method, so the methods' spread doesn't show this error. VASP repeated three of them in all but RPBE, and was a further 0.05 to 0.36 eV uphill (2% to 13% of the error). In rev-vdW-DF2, 93 differences between them of over 0.3 eV (5.1 on average) were 15% off, and 95% had the right sign. So rev-vdW-DF2 missed our pass mark (0.5 eV and 15%). For 3 that burn two precursors' ligands, the mean absolute error was 5.53 eV (8.9% of the mean size) in rev-vdW-DF2, 4.46 (7.1%) in r²SCAN+rVV10, 5.67 (9.1%) in optB88-vdW and 4.88 (7.8%) in RPBE. So rev-vdW-DF2 missed our pass mark (the same).", "Against 15 barriers of small molecules on Ru, Rh, Ir and NiAl, derived from measurements (three are those of functionals that match molecular beams, one of them RPBE), the mean absolute error was 0.41 eV (46% of the mean size) in rev-vdW-DF2, 0.50 (55%) in r²SCAN+rVV10, 0.35 (39%) in optB88-vdW and 0.16 (18%) in RPBE. On average rev-vdW-DF2 put the 7 from the gas 0.56 eV (77%) too low, the 5 splittings on the surface 0.29 eV (31%) too low and the 3 recombinations 0.28 eV (22%) too high. In rev-vdW-DF2, 29 differences between them of over 0.2 eV (0.87 on average) were 58% off, and 86% had the right sign. So rev-vdW-DF2 missed our pass mark (0.2 eV and 25%, with differences under 50% off and 85% right in sign). RPBE met it. Trends between faces are barely tested. No measured case had a halogen, a precursor or a large ligand, or was on Mo or a silicide.", "Against 9 binding energies of H, O and small molecules on Ru, Rh and Ir, derived from measurements, the mean absolute error was 0.33 eV (29% of the mean size) in rev-vdW-DF2, 0.49 (43%) in r²SCAN+rVV10, 0.33 (29%) in optB88-vdW and 0.29 (25%) in RPBE. In rev-vdW-DF2, all of them were too strong. RPBE's error is mostly that of NH₃ and two alkanes, which it binds too weakly or not at all. In rev-vdW-DF2, 7 differences between them of over 0.2 eV (0.61 on average) were 25% off, and 100% had the right sign. So rev-vdW-DF2 missed our pass mark (0.2 eV and 25%, with differences under 50% off and 85% right in sign). Trends between faces are barely tested. No measured case had a halogen, a precursor or a large ligand, or was on Mo or a compound."], "this_network": {"fragments": 60, "steps": {"with a saddle": 91, "with an estimated top": 3, "dropped, since a fragment of theirs falls apart by itself": 1}, "layers": 13}, "how_steps_are_given": "Each functional's list is the reaction energy and the barrier (electronic, in eV), and log10 of the rate constant per second at 200, 300 and 400 °C. All are for the bare face, and count from reactants that lie apart, so crowding changes them. A rate is the constant times each reactant's coverage, and a landing's is for one site at its dose's pressure. The bonds and the prefactor are rev-vdW-DF2's, and the prefactor goes with the electronic barrier at 300 °C. The lists of fastest steps rank only scissions, chosen transfers and desorption, and not additions or most other reverse steps, which may be faster.", "cycle": {"simulation": "rev-vdW-DF2's at 250 °C", "outcome": "self-limited growth, with solid C favoured", "its last cycle's balance for each Ir atom, to two figures, without traces but with side reactions, which an endless supply of gas can make huge": "Ir(hfac)(CO)2(g) + 17000 HCOOH(g) → Ir(s) + 2 CF3CHO(g) + 0.24 C2H4(g) + 17000 CO2(g) + 94 CO(g) + 17000 H2(g) + 91 H2O(g)", "route": "One closed route along that cycle's net flows, for one unit of Ir. Others run beside it, so its net reaction needn't be the balance.", "net": {"reaction": "Ir(hfac)(CO)2(g) + HCOOH(g) → Ir(s) + 2 CF3CHO(g) + 4 CO(g) + 1/2 H2(g)", "electronic energy, and free energy at 200, 300 and 400 °C with each gas at 1 bar, in eV": {"rev-vdW-DF2": [4.47, 0.52, -0.21, -0.93], "r²SCAN+rVV10": [4.85, 0.9, 0.18, -0.54], "optB88-vdW": [4.36, 0.41, -0.31, -1.03], "RPBE": [3.79, -0.16, -0.88, -1.6]}, "agreement": "The functionals disagree on the sign at 300 °C, where they differ by up to 1.06 eV, or 268% of its mean size.", "by_other_methods": {"about": "Enthalpy at 298 K, partly from measurement. The gases and the solid's free atoms are in each method, in Gaussians, with rev-vdW-DF2's vibrations. The atoms condense by their elements' measured enthalpies of sublimation (CRC Handbook, 2000), and a compound forms from its elements in rev-vdW-DF2. It has no spin–orbit coupling, whose lowering of a heavy atom would put deposition further downhill. No rate or simulation uses it. Against the tabulated enthalpies of 12 reductions of gaseous halides and oxides by H₂, the mean absolute error was 0.46 eV (20% of the mean size) in ωB97M-V, 0.55 (23%) in ωB97M(2) and 0.35 (15%) in CCSD(T). So ωB97M-V missed our pass mark (0.5 eV and 15%). On the 26 reactions by which the slabs' methods were checked, the mean absolute error was 0.72 eV (21% of the mean size) in ωB97M-V, 0.85 (25%) in ωB97M(2) and 0.32 (9.4%) in CCSD(T). On the 3 that burn ligands, the mean absolute error was 1.68 eV (2.7% of the mean size) in ωB97M-V, 1.68 (2.7%) in ωB97M(2) and 0.32 (2.1%) in CCSD(T) (on the 1 that gave a value). No scored case had Rh or Ir.", "enthalpy_at_25_°C_eV": {"CCSD(T)": 2.88, "ωB97M-V": 2.76, "ωB97M(2)": 3.43}}}, "doses": [{"dose": "Ir(hfac)(CO)2", "sum": "Ir(hfac)(CO)2(g) + C* → Ir(s) + 2 CC(CF3)O* + 2 CO(g) + 1/2 H2(g)", "steps": [{"step": "Ir(hfac)(CO)2(g) → Ir(hfac)(CO)2*", "rev-vdW-DF2": [-2.85, 0.0, 3.6, 3.5, 3.5], "r²SCAN+rVV10": [-3.62, 0.0, 3.6, 3.5, 3.5], "optB88-vdW": [-2.84, 0.0, 3.6, 3.5, 3.5], "RPBE": [-0.07, 0.0, -2.3, -2.4, -2.4]}, {"step": "Ir(hfac)(CO)2* → Ir(hfac)(CO)* + CO*", "rev-vdW-DF2": [-0.17, 0.32, 9.6, 10.3, 10.7], "r²SCAN+rVV10": [-0.23, 0.28, 10.1, 10.6, 11.0], "optB88-vdW": [-0.2, 0.3, 9.8, 10.4, 10.8], "RPBE": [-0.38, 0.22, 10.6, 11.1, 11.4], "bonds_at_the_saddle": "Ir–C 2.92 Å", "log10_prefactor": 13.1}, {"step": "Ir(hfac)(CO)* → Ir(CO)* + hfac*", "note": "Its top is the highest of several saddles.", "rev-vdW-DF2": [0.27, 0.68, 5.7, 6.9, 7.8], "r²SCAN+rVV10": [0.24, 0.67, 5.9, 7.1, 7.9], "optB88-vdW": [0.35, 0.74, 5.1, 6.4, 7.4], "RPBE": [0.34, 0.74, 5.1, 6.4, 7.4], "bonds_at_the_saddle": "Ir–O 3.19 Å", "log10_prefactor": 13.0}, {"step": "hfac* → CHC(CF3)O* + CF3CO*", "rev-vdW-DF2": [-0.39, 0.44, 8.8, 9.6, 10.2], "r²SCAN+rVV10": [-0.33, 0.55, 7.6, 8.6, 9.3], "optB88-vdW": [-0.39, 0.38, 9.4, 10.1, 10.6], "RPBE": [-1.02, 0.1, 12.4, 12.6, 12.7], "bonds_at_the_saddle": "C–C 2.14 Å", "log10_prefactor": 13.5}, {"step": "CHC(CF3)O* → CC(CF3)O* + H*", "rev-vdW-DF2": [0.11, 0.6, 8.2, 9.1, 9.7], "r²SCAN+rVV10": [-0.02, 0.49, 9.4, 10.1, 10.5], "optB88-vdW": [0.19, 0.71, 7.1, 8.2, 8.9], "RPBE": [0.34, 0.85, 5.6, 6.9, 7.9], "bonds_at_the_saddle": "C–H 1.54 Å", "log10_prefactor": 14.4}, {"step": "CF3CO* + C* → CC(CF3)O*", "rev-vdW-DF2": [0.12, 0.76, 4.9, 6.3, 7.3], "r²SCAN+rVV10": [0.22, 0.85, 4.0, 5.5, 6.6], "optB88-vdW": [0.13, 0.78, 4.7, 6.1, 7.1], "RPBE": [0.18, 0.81, 4.3, 5.8, 6.9], "bonds_at_the_saddle": "C–C 2.04 Å", "log10_prefactor": 13.0}, {"step": "Ir(CO)* → Ir* + CO*", "rev-vdW-DF2": [0.11, 0.48, 7.4, 8.2, 8.8], "r²SCAN+rVV10": [0.08, 0.45, 7.6, 8.4, 9.0], "optB88-vdW": [0.12, 0.52, 6.9, 7.9, 8.5], "RPBE": [0.26, 0.73, 4.7, 6.0, 7.0], "bonds_at_the_saddle": "Ir–C 2.27 Å", "log10_prefactor": 12.4}, {"step": "CO* → CO(g)", "times": "2", "rev-vdW-DF2": [2.18, 2.18, -6.5, -2.7, 0.0], "r²SCAN+rVV10": [2.43, 2.43, -9.2, -4.8, -1.8], "optB88-vdW": [2.13, 2.13, -6.0, -2.3, 0.4], "RPBE": [1.8, 1.8, -2.5, 0.7, 2.9], "log10_prefactor": 16.5}, {"step": "2 H* → H2*", "times": "1/2", "rev-vdW-DF2": [0.96, 1.01, 4.0, 6.0, 7.3], "r²SCAN+rVV10": [1.18, 1.19, 2.2, 4.4, 6.0], "optB88-vdW": [0.88, 0.95, 4.7, 6.5, 7.8], "RPBE": [0.77, 0.93, 4.9, 6.7, 7.9], "bonds_at_the_saddle": "H–H 0.76 Å", "log10_prefactor": 14.9}, {"step": "H2* → H2(g)", "times": "1/2", "rev-vdW-DF2": [0.05, 0.05, 11.1, 11.0, 11.0], "r²SCAN+rVV10": [0.06, 0.06, 11.0, 10.9, 10.9], "optB88-vdW": [0.06, 0.06, 11.0, 10.9, 10.9], "RPBE": [-0.02, 0.0, 11.8, 11.6, 11.5], "log10_prefactor": 11.4}, {"step": "Ir* → Ir(s)", "reaction_energy_eV": {"rev-vdW-DF2": -1.83, "r²SCAN+rVV10": -1.93, "optB88-vdW": -1.73, "RPBE": -1.72}}]}, {"dose": "HCOOH", "sum": "2 CC(CF3)O* + HCOOH(g) → 2 CF3CHO(g) + 2 CO(g) + C*", "steps": [{"step": "CC(CF3)O* → CF3CO* + C*", "times": "2", "rev-vdW-DF2": [-0.12, 0.64, 6.4, 7.6, 8.4], "r²SCAN+rVV10": [-0.22, 0.62, 6.6, 7.8, 8.6], "optB88-vdW": [-0.13, 0.65, 6.3, 7.5, 8.4], "RPBE": [-0.18, 0.63, 6.5, 7.7, 8.5], "bonds_at_the_saddle": "C–C 2.04 Å", "log10_prefactor": 13.3}, {"step": "HCOOH(g) → HCOOH*", "rev-vdW-DF2": [-0.74, 0.0, 5.1, 5.0, 5.0], "r²SCAN+rVV10": [-0.96, 0.0, 5.1, 5.0, 5.0], "optB88-vdW": [-0.75, 0.0, 5.1, 5.0, 5.0], "RPBE": [-0.06, 0.0, 1.6, 1.7, 1.7]}, {"step": "HCOOH* → HCO* + OH*", "rev-vdW-DF2": [0.11, 0.39, 7.9, 8.6, 9.0], "r²SCAN+rVV10": [0.0, 0.32, 8.6, 9.2, 9.6], "optB88-vdW": [0.12, 0.39, 7.9, 8.5, 9.0], "RPBE": [0.38, 0.68, 4.8, 6.0, 6.9], "bonds_at_the_saddle": "C–O 1.95 Å", "log10_prefactor": 12.0}, {"step": "HCO* → CO* + H*", "times": "2", "rev-vdW-DF2": [-1.07, 0.51, 8.8, 9.6, 10.2], "r²SCAN+rVV10": [-1.16, 0.61, 7.7, 8.8, 9.5], "optB88-vdW": [-1.07, 0.5, 8.9, 9.7, 10.3], "RPBE": [-1.24, 0.36, 10.4, 10.9, 11.3], "bonds_at_the_saddle": "C–H 1.18 Å", "log10_prefactor": 14.1}, {"step": "CO* → CO(g)", "times": "2", "values": "as above"}, {"step": "CF3CO* + H* → CF3CHO*", "times": "2", "rev-vdW-DF2": [0.53, 0.71, 3.9, 5.3, 6.2], "r²SCAN+rVV10": [0.58, 0.8, 3.0, 4.5, 5.6], "optB88-vdW": [0.51, 0.72, 3.8, 5.2, 6.2], "RPBE": [0.7, 0.79, 3.2, 4.6, 5.7], "bonds_at_the_saddle": "C–H 1.20 Å", "log10_prefactor": 11.6}, {"step": "CF3CHO* → CF3CHO(g)", "times": "2", "rev-vdW-DF2": [1.14, 1.14, 7.0, 9.0, 10.3], "r²SCAN+rVV10": [1.5, 1.5, 3.2, 5.8, 7.6], "optB88-vdW": [1.15, 1.15, 6.9, 8.9, 10.2], "RPBE": [0.02, 0.02, 13.0, 13.1, 13.1], "log10_prefactor": 19.0}, {"step": "C* + H* → CH*", "rev-vdW-DF2": [-0.47, 0.63, 6.5, 7.6, 8.4], "r²SCAN+rVV10": [-0.37, 0.68, 6.0, 7.2, 8.1], "optB88-vdW": [-0.5, 0.66, 6.2, 7.3, 8.2], "RPBE": [-0.54, 0.62, 6.6, 7.7, 8.5], "bonds_at_the_saddle": "C–H 1.53 Å", "log10_prefactor": 13.2}, {"step": "CH* + OH* → CHOH*", "rev-vdW-DF2": [0.32, 0.92, 3.3, 5.1, 6.3], "r²SCAN+rVV10": [0.46, 1.02, 2.3, 4.2, 5.5], "optB88-vdW": [0.25, 0.87, 3.8, 5.5, 6.6], "RPBE": [0.06, 0.84, 4.1, 5.7, 6.8], "bonds_at_the_saddle": "C–O 2.06 Å", "log10_prefactor": 13.1}, {"step": "CHOH* → HCO* + H*", "rev-vdW-DF2": [-0.3, 0.39, 10.2, 10.6, 11.0], "r²SCAN+rVV10": [-0.4, 0.44, 9.7, 10.2, 10.6], "optB88-vdW": [-0.29, 0.4, 10.1, 10.6, 10.9], "RPBE": [-0.14, 0.45, 9.6, 10.1, 10.5], "bonds_at_the_saddle": "O–H 1.40 Å", "log10_prefactor": 14.1}]}]}, "competing_reactions": {"fastest_steps_of_each_reactant_and_ligand": {"Ir(hfac)(CO)2*": [{"step": "Ir(hfac)(CO)2* → Ir(hfac)(CO)* + CO*", "values": "as above"}, {"step": "Ir(hfac)(CO)2* → Ir(CO)2* + hfac*", "note": "Its top is the highest of several saddles.", "rev-vdW-DF2": [0.14, 0.85, 4.2, 5.8, 6.9], "r²SCAN+rVV10": [0.12, 0.81, 4.6, 6.1, 7.2], "optB88-vdW": [0.18, 0.87, 3.9, 5.6, 6.7], "RPBE": [-0.08, 0.88, 3.9, 5.5, 6.7], "bonds_at_the_saddle": "Ir–O 2.31 Å", "log10_prefactor": 13.3}, {"step": "Ir(hfac)(CO)2* → Ir(CF3C(O)CC(CF3)O)(CO)2* + H*", "rev-vdW-DF2": [-0.1, 1.06, 3.5, 5.3, 6.6], "r²SCAN+rVV10": [-0.16, 1.05, 3.7, 5.4, 6.7], "optB88-vdW": [0.01, 1.18, 2.2, 4.2, 5.6], "RPBE": [-0.15, 1.0, 4.1, 5.8, 7.0], "bonds_at_the_saddle": "C–H 1.47 Å", "log10_prefactor": 14.6}, {"step": "Ir(hfac)(CO)2* → Ir(hfac)(CO)2(g)", "rev-vdW-DF2": [2.85, 2.85, -10.7, -5.4, -1.8], "r²SCAN+rVV10": [3.62, 3.62, -18.9, -12.2, -7.5], "optB88-vdW": [2.84, 2.84, -10.7, -5.4, -1.7], "RPBE": [0.07, 0.07, 13.0, 13.1, 13.1], "log10_prefactor": 19.6}], "HCOOH*": [{"step": "hfac* + HCOOH* → Hhfac* + HCOO*", "rev-vdW-DF2": [-0.65, 0.0, 13.0, 13.1, 13.1], "r²SCAN+rVV10": [-0.75, 0.0, 13.0, 12.9, 12.9], "optB88-vdW": [-0.65, 0.0, 13.0, 13.1, 13.1], "RPBE": [-0.51, 0.0, 13.0, 13.1, 13.1], "bonds_at_the_saddle": "O–H 1.26 Å, O–H 1.16 Å", "log10_prefactor": 13.1}, {"step": "HCOOH* → HCOO* + H*", "rev-vdW-DF2": [-0.62, 0.39, 10.0, 10.5, 10.9], "r²SCAN+rVV10": [-0.78, 0.41, 9.8, 10.3, 10.7], "optB88-vdW": [-0.63, 0.37, 10.2, 10.7, 11.0], "RPBE": [-0.43, 0.43, 9.6, 10.2, 10.6], "bonds_at_the_saddle": "O–H 1.61 Å", "log10_prefactor": 14.0}, {"step": "HCOOH* → HCOOH(g)", "rev-vdW-DF2": [0.74, 0.74, 9.2, 10.4, 11.3], "r²SCAN+rVV10": [0.96, 0.96, 6.8, 8.5, 9.6], "optB88-vdW": [0.75, 0.75, 9.0, 10.3, 11.2], "RPBE": [0.06, 0.06, 13.0, 13.1, 13.1], "log10_prefactor": 16.9}], "CO*": [{"step": "CO* → CO(g)", "values": "as above"}, {"step": "CO* → C* + O*", "rev-vdW-DF2": [1.25, 3.12, -20.5, -14.8, -10.8], "r²SCAN+rVV10": [1.18, 3.24, -21.8, -15.9, -11.8], "optB88-vdW": [1.36, 3.23, -21.7, -15.8, -11.7], "RPBE": [1.66, 3.49, -24.5, -18.1, -13.6], "bonds_at_the_saddle": "C–O 1.82 Å", "log10_prefactor": 12.6}], "hfac*": [{"step": "hfac* + HCOOH* → Hhfac* + HCOO*", "values": "as above"}, {"step": "hfac* → CHC(CF3)O* + CF3CO*", "values": "as above"}, {"step": "hfac* → CF3C(O)CC(CF3)O* + H*", "rev-vdW-DF2": [-0.09, 0.68, 7.6, 8.6, 9.4], "r²SCAN+rVV10": [-0.07, 0.7, 7.4, 8.5, 9.3], "optB88-vdW": [-0.1, 0.78, 6.6, 7.8, 8.6], "RPBE": [-0.44, 0.65, 7.9, 8.9, 9.6], "bonds_at_the_saddle": "C–H 1.54 Å", "log10_prefactor": 14.6}]}, "the_precursor_alone": {"about": "One dose and purge of the precursor on the clean face at 400 °C, in rev-vdW-DF2's simulation.", "gases_given_off_less_taken_up_per_nm2": {"CO(g)": 6.2, "Ir(hfac)(CO)2(g)": -3.1, "CF3CHO(g)": 2.1, "H2(g)": 0.48, "CO2(g)": 0.32, "HF(g)": 0.11, "O2(g)": 0.1}, "left_on_each_nm2": {"CF*": 4.5, "CF3C(O)CC(CF3)O*": 1.1, "O*": 0.77, "CC(CF3)O*": 0.41, "CF3CO*": 0.15}, "one_of_its_routes": "Ir(hfac)(CO)2(g) → Ir(s) + CF3C(O)CC(CF3)O* + 2 CO(g) + 1/2 H2(g)", "steps": [{"step": "Ir(hfac)(CO)2(g) → Ir(hfac)(CO)2*", "values": "as above"}, {"step": "Ir(hfac)(CO)2* → Ir(hfac)(CO)* + CO*", "values": "as above"}, {"step": "Ir(hfac)(CO)* → Ir(CO)* + hfac*", "values": "as above"}, {"step": "hfac* → CF3C(O)CC(CF3)O* + H*", "values": "as above"}, {"step": "Ir(CO)* → Ir* + CO*", "values": "as above"}, {"step": "CO* → CO(g)", "times": "2", "values": "as above"}, {"step": "2 H* → H2*", "times": "1/2", "values": "as above"}, {"step": "H2* → H2(g)", "times": "1/2", "values": "as above"}, {"step": "Ir* → Ir(s)", "values": "as above"}]}, "by_thermodynamics": {"about": "Each reactant's most favourable overall reaction by itself or with the film, whatever its rate, among the calculated solids and this network's gases, by rev-vdW-DF2's free energy at 300 °C.", "Ir(hfac)(CO)2": {"reaction": "Ir(hfac)(CO)2(g) → 5/6 IrF6(s) + 1/6 Ir(s) + 5 C(s) + 2 CO2(g) + HF(g)", "electronic energy, and free energy at 200, 300 and 400 °C with each gas at 1 bar, in eV": {"rev-vdW-DF2": [-0.59, -1.8, -2.03, -2.26], "r²SCAN+rVV10": [-0.62, -1.82, -2.05, -2.28], "optB88-vdW": [-0.9, -2.1, -2.33, -2.56], "RPBE": [0.02, -1.19, -1.42, -1.65]}, "agreement": "The functionals agree on the sign at 300 °C, where they differ by up to 0.91 eV, or 46% of its mean size."}, "HCOOH": {"reaction": "HCOOH(g) → 3/4 CO2(g) + 1/4 CH4(g) + 1/2 H2O(g)", "electronic energy, and free energy at 200, 300 and 400 °C with each gas at 1 bar, in eV": {"rev-vdW-DF2": [-0.48, -0.78, -0.84, -0.9], "r²SCAN+rVV10": [-0.51, -0.81, -0.87, -0.93], "optB88-vdW": [-0.5, -0.8, -0.86, -0.92], "RPBE": [-0.62, -0.92, -0.98, -1.04]}, "agreement": "The functionals agree on the sign at 300 °C, where they differ by up to 0.14 eV, or 16% of its mean size."}}, "decomposition_in_the_gas": {"method": "Single points in Gaussian bases in our DFT code, on PBE0-D3(BJ) structures, for the single steps that a search with the learned potential OrbMol-v2 found likeliest. Saddles have transition-state theory's rates, and bonds that break without one a ceiling, from rejoining at every collision. The rates are for 10 Pa of the vapour in 100 Pa of N2, and are forward ones alone, so less is lost where the products rejoin. Surfaces, chains and routes of several steps aren't counted, and can be far faster. Against 5 measured rates of silanes' and aluminium alkyls' eliminations at high pressure, the rates were off by a mean factor of 18.1 in ωB97M-V, 19.8 in PBE0-D3(BJ) and 86.0 in r²SCAN-D4. As free-energy barriers, in ωB97M-V, 8 differences between them of over 0.2 eV (0.68 on average) were 29% off, and 100% had the right sign. So ωB97M-V missed our pass mark (tenfold, with differences under 50% off and 85% right in sign). No transition metal's rate was checked, nor the slowing at low pressure. These rates aren't in the simulation.", "Ir(hfac)(CO)2": {"fastest_at_400_°C": "Ir(hfac)(CO)2 → Ir(hfac)(CO) + CO", "log10 of a ceiling on the calculated channels' forward rate per second at 200, 300 and 400 °C": {"ωB97M-V": [-11.9, -6.6, -2.9], "PBE0-D3(BJ)": [-14.6, -9.0, -4.9], "r²SCAN-D4": [-12.3, -7.7, -4.5], "ωB97M(2)": [-13.8, -8.2, -4.3], "CCSD(T)": [-13.0, -7.5, -3.6]}}, "HCOOH": {"fastest_at_400_°C": "HCOOH → H2O + CO", "log10 of the calculated channels' forward rate per second at 200, 300 and 400 °C": {"ωB97M-V": [-18.4, -13.1, -9.4], "PBE0-D3(BJ)": [-18.0, -12.8, -9.1], "r²SCAN-D4": [-16.7, -11.7, -8.2], "ωB97M(2)": [-18.3, -13.0, -9.3], "CCSD(T)": [-18.4, -13.1, -9.3]}}}}, "simulated_growth": {"about": "Simulated every 25 °C. Growth is the metal's atoms a nm² in the last cycle, and counts from 0.15. It's unlimited, as in chemical vapour deposition, if it's over 30 or if a dose of the precursor by itself still deposits over a quarter as much after 200 to 1,900 s of it, on the shared steps, which lack any traps or routes that this cycle's add. That deposit may then still be changing, by tenfold or more. What one reactant deposits otherwise is named at about that share, and etching is a net loss of the metal. Such rates assume an endless supply of gas. Self-limited growth needn't be saturated, since the cycle may clear the residues that stop a reactant by itself. A window is where growth is self-limited, the metal's share of the deposit is within 9 at.% of the film's, the precursor doesn't go on depositing with its residues, and no foreign solid is named. One is named only if it's favoured at the end of every dose (in unlimited growth, of the precursor's), among the elements and the incomplete set of compounds, nearly all binary, that were calculated. The face also has to hold over one atom a nm² of each of its foreign elements, even if only in whole ligands, so a solid may be favoured within a window too. Of several, the one that gains most for each of its atoms is named, though another may be more stable. Where the cycles swing, and no solid passes that test in all of them, one that passes it in over half of them is named. All four functionals put every checked deposition from a halide, a carbonyl or RuO4 too far uphill, by about half of its enthalpy's mean size, so a lack of growth, or etching, may be false even where they agree.", "doubt": "The precursor's carbon has no sink in the model's main runs, so any that stays shuts the face, and limits the growth by assumption. A lack of deposition by the precursor alone, or a window's upper end, is therefore no sign that it's stable. In the other limit, if its carbon can also become graphite with no barrier, which may be too easy, the precursor alone still stops up to 650 °C in rev-vdW-DF2. Other residues, or fragments that don't reach bare C, can still shut the face, so that is no sign of stability either. At 400 °C in r²SCAN+rVV10; 575 °C in optB88-vdW the cycles don't settle, but swing, and their mean is given. Such swings need the model's uniform layer, and may not be real.", "rev-vdW-DF2": {"outcomes": {"50 to 175 °C": "no growth of Ir, with solid C favoured", "200 to 250 °C": "self-limited growth, with solid C favoured", "275 to 325 °C": "no growth of Ir, with solid C favoured", "350 °C": "self-limited growth, with solid C favoured", "375 to 525 °C": "no growth of Ir, with solid C favoured", "550 °C": "self-limited growth, with solid C favoured", "575 to 650 °C": "self-limited growth"}, "°C": [100, 150, 200, 250, 300, 350, 400], "Ir in a cycle": [0, 0, 0.15, 0.56, 0, 0.47, 0], "Ir from the precursor alone, with no sink for its carbon": [0, 0.011, 0, 0, 0, 0, 0], "Ir from the precursor alone, if its residues can form solids, and its carbon graphite, with no barrier": [0, 0.013, 0, 0, 0, 0, 0], "still_changing_in_the_last_cycle": "175 and 250 to 275 °C", "earlier_cycles_that_did_grow_where_the_last_doesn't,_if_ten_or_more": {"275 °C": 83, "300 °C": 17}, "where_the_layer_swings_from_cycle_to_cycle_so_that_the_last_ones'_mean_is_given": "525 to 550 °C", "C left in broken ligands by its first dose": [6.0, 6.3, 6.9, 11, 12, 12, 11], "at_175_°C_where_the_cycles_give_no_growth": {"left_on_each_nm2": {"CH*": 3.9, "CO*": 3.3, "CCO*": 0.99, "CF*": 0.083}, "most_limiting_step": "CO* → CO(g), in the dose and purge of HCOOH. Its barrier on the bare face is 2.18 eV. Made ten times faster both ways, it raises the growth a few cycles later from 0.035 to 0.2, the most of 28 tried that pile up no residue. Over the last 20 of 200 more cycles the mean growth is 0.085 with that haste, and 0.031 without."}}, "r²SCAN+rVV10": {"outcomes": {"50 to 200 °C": "no growth of Ir, with solid C favoured", "225 to 300 °C": "self-limited growth, with solid C favoured", "325 to 400 °C": "no growth of Ir, with solid C favoured", "425 °C": "self-limited growth, with solid C favoured", "450 to 575 °C": "no growth of Ir, with solid C favoured", "600 to 625 °C": "self-limited growth, with solid C favoured", "650 °C": "self-limited growth"}, "°C": [100, 150, 200, 250, 300, 350, 400], "Ir in a cycle": [0, 0, 0.049, 0.46, 0.25, 0, 0.074], "Ir from the precursor alone, with no sink for its carbon": [0, 0, 0, 0, 0, 0, 0], "Ir from the precursor alone, if its residues can form solids, and its carbon graphite, with no barrier": [0, 0, 0.0057, 0, 0, 0, 0], "still_changing_in_the_last_cycle": "200 and 275 to 300 °C", "earlier_cycles_that_did_grow_where_the_last_doesn't,_if_ten_or_more": {"200 °C": 17, "325 °C": 39}, "where_the_layer_swings_from_cycle_to_cycle_so_that_the_last_ones'_mean_is_given": "400 and 550 to 625 °C", "C left in broken ligands by its first dose": [6.8, 6.3, 6.6, 8.8, 12, 12, 12], "at_200_°C_where_the_cycles_give_no_growth": {"left_on_each_nm2": {"CH*": 5.2, "CO*": 2.4, "CCO*": 1.1, "CH3C*": 0.65}, "most_limiting_step": "CO* → CO(g), in the dose and purge of HCOOH. Its barrier on the bare face is 2.43 eV. Made ten times faster both ways, it raises the growth a few cycles later from 0.047 to 0.2, the most of 28 tried that pile up no residue. Over the last 20 of 200 more cycles the mean growth is 0.096 with that haste, and 0.043 without."}}, "optB88-vdW": {"outcomes": {"50 to 175 °C": "no growth of Ir, with solid C favoured", "200 to 250 °C": "self-limited growth, with solid C favoured", "275 to 325 °C": "no growth of Ir, with solid C favoured", "350 to 400 °C": "self-limited growth, with solid C favoured", "425 to 500 °C": "no growth of Ir, with solid C favoured", "525 to 550 °C": "self-limited growth, with solid C favoured", "575 to 650 °C": "self-limited growth"}, "°C": [100, 150, 200, 250, 300, 350, 400], "Ir in a cycle": [0.049, 0.016, 0.2, 0.73, 0, 0.43, 2.7], "Ir from the precursor alone, with no sink for its carbon": [0, 0.016, 0, 0, 0, 0, 0], "Ir from the precursor alone, if its residues can form solids, and its carbon graphite, with no barrier": [0, 0.018, 0, 0, 0, 0, 0], "still_changing_in_the_last_cycle": "100 to 150 and 250 °C", "earlier_cycles_that_did_grow_where_the_last_doesn't,_if_ten_or_more": {"125 °C": 17, "150 °C": 14, "175 °C": 20, "275 °C": 24}, "where_the_layer_swings_from_cycle_to_cycle_so_that_the_last_ones'_mean_is_given": "425 to 575 °C", "C left in broken ligands by its first dose": [6.4, 6.5, 7.6, 12, 13, 13, 12], "at_175_°C_where_the_cycles_give_no_growth": {"left_on_each_nm2": {"CH*": 4.4, "CH3C*": 1.4, "CO*": 1.1, "CH2C*": 0.49}, "most_limiting_step": "None was confirmed. Making CO* → CO(g) ten times faster both ways raises the growth a few cycles later from 0.039 to 0.11, the most of 26 tried that pile up no residue, but that gain fades. Over the last 20 of 200 more cycles the mean growth is 0.054 with that haste, and 0.038 without. No other step was followed so long."}}, "RPBE": {"outcomes": {"50 to 650 °C": "no growth of Ir"}, "°C": [100, 150, 200, 250, 300, 350, 400], "Ir in a cycle": [0, 0, 0, 0, 0, 0, 0], "Ir from the precursor alone, with no sink for its carbon": [0, 0, 0, 0, 0, 0, 0], "Ir from the precursor alone, if its residues can form solids, and its carbon graphite, with no barrier": [0, 0, 0, 0, 0, 0, 0], "C left in broken ligands by its first dose": [0, 0, 0, 0, 0, 0, 0], "at_400_°C_where_the_cycles_give_no_growth": {"left_on_each_nm2": {"C*": 0.26}}}, "rev-vdW-DF2, if every adsorbate crowds every other": {"50 to 175 °C": "no growth of Ir, with solid C favoured", "200 to 575 °C": "self-limited growth, with solid C favoured", "600 to 650 °C": "self-limited growth"}}, "one_simulated_cycle": {"about": "Cycle 100 of rev-vdW-DF2's simulation at 250 °C, on each nm². Only the largest amounts are given.", "doses": [{"dose": "Ir(hfac)(CO)2", "gases_given_off_less_taken_up": {"CO(g)": 1.5, "Ir(hfac)(CO)2(g)": -0.56, "H2(g)": 0.34, "CF3CHO(g)": 0.05, "HF(g)": 0.013, "CO2(g)": 0.0056}, "left_after_its_purge": {"CF*": 5.0, "CH*": 1.9, "CC(CF3)O*": 1.1, "C*": 0.067}}, {"dose": "HCOOH", "gases_given_off_less_taken_up": {"HCOOH(g)": -9600, "CO2(g)": 9600, "H2(g)": 9600, "CO(g)": 52, "H2O(g)": 52, "CF3CHO(g)": 1.1, "C2H4(g)": 0.14}, "left_after_its_purge": {"CF*": 5.0, "CH*": 2.2, "C*": 0.44, "CO*": 0.42}}], "atoms_still_piling_up_in_each_cycle": {"F": 0.02, "C": 0.0089}}, "simulated_window_up_to_400_°C": {"rev-vdW-DF2": "none", "r²SCAN+rVV10": "none", "optB88-vdW": "none", "RPBE": "none", "agreement": "No functional has one.", "rev-vdW-DF2, if every adsorbate crowds every other": "none", "self-limited growth, without the window's other conditions": {"rev-vdW-DF2": "200 to 250 and 350 °C", "r²SCAN+rVV10": "225 to 300 °C", "optB88-vdW": "200 to 250 and 350 to 400 °C", "RPBE": "none"}}}